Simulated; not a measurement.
{"formula": "MnCrTi(PO4)3", "space_group": "R3c", "property": "Bader charges", "method": {"name": "r²SCAN+U (U = 1.7 eV on Mn, 1 eV on Cr and 1.4 eV on Ti), with Bader's analysis of the density", "program": "our DFT code", "known_error": "In our tests on over 100 crystals, our DFT code's and VASP's mean charges of an element differed by 0.01 e in the median, and by about 0.3 e at most, in perchlorates, where our DFT code's match a calculation with all the electrons."}, "notes": ["Sites are numbered by element in the order of the structure's list, and are given only where an element's atoms differ by 0.05 e or more.", "A Bader charge is not an oxidation state: in a salt it's usually smaller, and in an alloy it also counts how the atoms share the space.", "Our own script averages the atoms' charges, and gives any maximum of the density on a bond between two like atoms of a non-metal or metalloid to those atoms.", "The remaining notes are on the crystal's structure and ground state.", "In our tests on oxides, the gap in r²SCAN with a U missed measured ones by 0.5 eV on average, and was about as often too wide as too narrow.", "r²SCAN+U can choose the wrong magnetic order, or give one to a crystal that really has none."], "caution": "The crystal's structure or ground state is in some doubt; see the notes after the results.", "structure": {"cell": {"a": 8.532, "c": 20.923}, "sites": [["Mn", "6a", 0, 0, 0.0009], ["Cr", "6a", 0, 0, 0.1414], ["Ti", "6a", 0, 0, 0.3543], ["P", "18b", 0.0002, 0.2917, 0.248], ["O", "18b", 0.0002, 0.1943, 0.1883], ["O", "18b", 0.0238, 0.1857, 0.9207], ["O", "18b", 0.1444, 0.4774, 0.9755], ["O", "18b", 0.1666, 0.4828, 0.2449]], "relaxed_in": "r²SCAN+U (U = 1.7 eV on Mn, 1 eV on Cr and 1.4 eV on Ti)", "starting_structure": "a calculated one from the Materials Project"}, "values": {"mean_charges_e": {"Mn": 1.63, "Cr": 2.02, "Ti": 2.49, "P": 3.91, "O": -1.49}, "charges_of_unlike_sites_e": {"O1": -1.51, "O2": -1.51, "O3": -1.44, "O4": -1.51}, "mean_basin_volumes_Å3": {"Mn": 11.6, "Cr": 7.5, "Ti": 6.8, "P": 2.8, "O": 15.3}}, "ground_state": {"method": "r²SCAN+U", "program": "our DFT code", "energy_above_hull_meV_per_atom": 0, "magnetic_order": "ferrimagnetic", "kind_of_order_is_decided_in_this_method": false}, "notes_on_the_results": {"notes": ["The remaining notes are on the crystal's structure and ground state.", "The magnetic order is undecided, since the lowest states are too close to rank with confidence.", "The gap depends on the order: in r²SCAN+U and on the same k-points, another state, with opposed spins and no net moment, has a gap that is 0.07 eV wider."]}, "run_times": {"this_property": ["Our DFT code, r²SCAN+U single point with Bader charges (36 atoms, 128 k-points, spin-polarised): 82 s on 16 vCPUs (AMD EPYC)."]}}